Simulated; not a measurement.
{"formula": "Pb4HgF10", "space_group": "R-3m", "property": "orbital make-up of the electronic states", "method": {"name": "r²SCAN, with Löwdin's projections of the states", "program": "our DFT code", "known_error": "In our tests on 61 crystals, our DFT code and VASP agreed within 0.05 eV on a centre and 1 point on a share nine times in ten, but another choice of orbitals often changes a share by 10 to 60% of itself, and typically moves a centre by 0.1 eV, or by 0.3 for an early metal's d and 0.7 for a metal's p."}, "notes": ["Our DFT code projects the states on free atoms' orbitals, made orthogonal by Löwdin's method, and our own script averages over energy, so counts and shares are approximate.", "A shell's centre is the mean energy of the middle 80% of its filled states, over all its element's atoms, and its marks are the means around their 10% and 90% points. Its count includes its share of the bonds, so a formally empty shell has one too.", "What a shell has below the lowest energy that is counted, as in the 2s bands of N, O and F, is left out, so its count can be short.", "Energies are from the valence-band top, and states are counted down to −12 eV, or −17 for Pb 6s and Hg 5d. A shell may have gaps between its marks, so its centre is a mean and needn't be a level. Weight in a distant band can pull a mark far out, and the centre too.", "The shares of the highest filled and the lowest empty state are means over any states that are degenerate with them. Those within 0.3 eV can differ, since a flatter band nearby can outweigh that state.", "These states are calculated without spin–orbit coupling, which would split Hg 5d and Pb 6p.", "The remaining notes are on the crystal's structure and ground state.", "Without spin–orbit coupling, the gap in r²SCAN of a halide of Tl or Pb is typically about 10% too narrow."], "caution": "Some of these results are doubtful; see the notes after them.", "structure": {"cell": {"a": 4.154, "c": 50.232}, "sites": [["Pb", "6c", 0, 0, 0.2009], ["Pb", "6c", 0, 0, 0.3967], ["Hg", "3a", 0, 0, 0], ["F", "6c", 0, 0, 0.0458], ["F", "6c", 0, 0, 0.15], ["F", "6c", 0, 0, 0.2529], ["F", "6c", 0, 0, 0.3477], ["F", "6c", 0, 0, 0.4487]], "relaxed_in": "r²SCAN", "starting_structure": "a calculated one from the Alexandria database"}, "values": {"filled_shells": {"Pb 6s": {"electrons_per_atom": 1.9, "centre_eV": -4.29, "lower_mark_eV": -6.5, "upper_mark_eV": -0.1}, "Pb 6p": {"electrons_per_atom": 0.7, "centre_eV": -3.26, "lower_mark_eV": -4.1, "upper_mark_eV": -2.3}, "Hg 5d": {"electrons_per_atom": 9.9, "centre_eV": -4.06, "lower_mark_eV": -5.1, "upper_mark_eV": -1.6}, "F 2p": {"electrons_per_atom": 5.6, "centre_eV": -2.57, "lower_mark_eV": -4.5, "upper_mark_eV": -0.9}}, "shares_within_0.3_eV_of_the_valence_band_top_percent": {"F 2p": 62, "Pb 6s": 36, "the rest": 1}, "shares_within_0.3_eV_of_the_conduction_band_bottom_percent": {"F 2p": 23, "Pb 6p": 9, "Pb 6s": 3, "Hg 5d": 1, "the rest": 64}, "shares_of_the_highest_filled_state_percent": {"F 2p": 60, "Pb 6s": 39, "the rest": 1}, "shares_of_the_lowest_empty_state_percent": {"F 2p": 23, "Pb 6p": 9, "Pb 6s": 3, "Hg 5d": 1, "the rest": 63}}, "ground_state": {"method": "r²SCAN", "program": "our DFT code", "energy_above_hull_meV_per_atom": 5, "magnetic_order": "none"}, "notes_on_the_results": {"notes": ["The rest of the states lies in shells that aren't named, such as most elements' outer s, or in no orbital, as between the atoms. At the conduction-band bottom it is so large that the named shells are a poor description. Most metals' empty p shells aren't projected on, so their neighbours' counts and shares take in part of that weight."]}, "run_times": {"this_property": ["Our DFT code, r²SCAN single point with density of states (15 atoms, 7×7×7 k-mesh, 16×16×16 k-mesh for the density of states): 35 s on 16 vCPUs (AMD EPYC)."]}}